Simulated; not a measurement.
{"formula": "B4C", "space_group": "R-3m", "property": "surface energy and band edges", "of": {"face": "(1 0 -1 1)", "terminations": ["C, with C at 0.50 Å and C at 0.99 Å beneath it as cut", "B, with B at 0.10 Å and 2 B at 0.62 Å beneath it as cut"]}, "method": {"name": "r²SCAN on a slab", "program": "dft"}, "notes": ["The cut breaks 12.3 B–C (1.66 Å) and 4.1 B–B (1.71 Å) bonds per nm², for the two new faces together.", "The slab's two sides differ, so its energy and stress are their means, and any pair of numbers is in the order of the terminations.", "The slab is bare and stoichiometric. A learned potential (PET-OMat) chose its cut.", "The remaining notes are on the crystal's structure and ground state.", "A real form can lie above another if it is made at high pressure or temperature. DFT can also misrank two forms, as r²SCAN puts rutile above anatase, and hcp Co above bcc.", "The gap in r²SCAN is typically 20 to 30% too narrow, by our tests."], "caution": "Some of these results are doubtful; see the notes after them.", "values": {"mean_surface_energy_J_per_m2": null, "ionisation_energy_eV": null, "electron_affinity_eV": null}, "structure": {"cell": {"a": 5.632, "c": 12.076}, "sites": [["B", "18h", 0.1079, 0.8921, 0.3861], ["B", "18h", 0.166, 0.834, 0.1404], ["C", "3a", 0, 0, 0], ["C", "6c", 0, 0, 0.1098]], "relaxed_in": "r²SCAN", "starting_structure": "a calculated one from the Alexandria database", "slab": {"atoms": 75, "thickness_A": 22.6, "surface_cell": {"a": 5.17, "b": 5.17, "gamma": 114.1}}}, "ground_state": {"method": "r²SCAN", "program": "dft", "energy_above_hull_meV_per_atom": 78, "magnetic_order": "none"}, "notes_on_the_results": {"notes": ["As cut, the slab has an electric field inside, from a polar cut or from charge that passes between its sides, and it wasn't relaxed. Another termination of this face needn't have one. Such a field tilts a slab's levels, and makes its energy depend on its thickness. So its figures are unreliable, and none is given as a value.", "The remaining notes are on the crystal's structure and ground state.", "The crystal lies 78 meV per atom above another structure of this formula, one from the Materials Project in space group Cm."], "on_the_method": {"known_error": "None applies, since it gives no value."}}, "run_times": {"this_property": ["The learned potential PET-OMat, first guess at the structure, which DFT may not use (15 atoms): 11 s on 4 vCPUs (AMD EPYC).", "The learned potential PET-OMat, screening and relaxations of candidate slabs, 4 runs (at most 128 atoms): from 2.5 min (1 face) to 11 min (12 faces) on 16 vCPUs, summing to 22 min.", "r²SCAN relaxation in a fixed cell, 11 runs (cell with vacuum): from 14 s (45 atoms, 12 k-points, 7 steps) to 5.8 min (150 atoms, 28 k-points, 7 steps) on 16 vCPUs (Intel Xeon), summing to 13 min.", "r²SCAN single point, 19 runs: from 6 s (45 atoms, 16 k-points, cell with vacuum) to 8.9 min (150 atoms, 66 k-points, cell with vacuum) on 16 vCPUs (Intel Xeon), summing to 30 min.", "r²SCAN single point, 4 runs: from 6 s (15 atoms, 96 k-points) to 27 s (45 atoms, 9 k-points, cell with vacuum) on 4 vCPUs (Intel Xeon), summing to 60 s.", "r²SCAN single point with band energies (75 atoms, 16 k-points, bands at 28 k-points, cell with vacuum): 34 s on 16 vCPUs (Intel Xeon).", "r²SCAN single point with band energies, 2 runs (15 atoms, bands at 1 k-point): 6 s (4×4×4 k-mesh) and 9 s (80 k-points) on 4 vCPUs (Intel Xeon).", "HSE06 single point with band energies (15 atoms, 80 k-points, bands at 5 k-points): 10 s on 16 vCPUs (AMD EPYC).", "HSE06 single point, 4 runs (cell with vacuum): from 50 s (45 atoms, 9 k-points) to 4.3 min (90 atoms, 12 k-points) on 16 vCPUs (Intel Xeon), summing to 9.8 min.", "Together these used 21 vCPU-hours.", "These runs were for 5 cuts of its faces together."]}}